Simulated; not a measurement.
{"formula": "Mg4Ag5Sn", "space_group": "P4/mmm", "property": "optical response and colour of a metal", "method": {"name": "r²SCAN", "program": "dft", "known_error": "In our tests on 21 metals, its reflectance near 633 nm missed the measured one by 4 percentage points in the median, but by 19 to 28 in copper, TiN and AuAl₂, and in an earlier test by 38 in VN."}, "notes": ["The spectrum is that of independent particles, without local fields or spin–orbit coupling. The free electrons' damping isn't calculated, but taken as 0.1 eV. The transitions between bands are smeared by 0.1 eV, and their lifetimes, which would smooth peaks and dips, are left out.", "A reflectance is a flat surface's at normal incidence, and the colour is that of its mirror reflection in daylight. They and ε are means over polarisations. The film is free-standing and has that mean ε, and the sunlight is AM1.5G. The sphere is far smaller than the wavelength, and a value for a range is a mean over photon energy. The dip is the lowest clear local minimum from 390 to 750 nm, and its place is only rough.", "r²SCAN puts the filled d bands of Ag too high, so any transitions from them begin too low, in a true metal by some tenths of an eV.", "The lowest plasmon is taken as the first energy at which ε₁ rises through zero with an ε₂ under 2, or under 5 if that zero is sharp. The strongest peak of energy loss can lie far higher. Over 8 eV ε₁ often grazes zero, so the plasmon can be many eV wide, and another zero could have counted. Its energy hasn't been tested against measurement."], "structure": {"cell": {"a": 3.373, "c": 16.438}, "sites": [["Mg", "2g", 0, 0, 0.0971], ["Mg", "2g", 0, 0, 0.2912], ["Ag", "1c", 0.5, 0.5, 0], ["Ag", "2h", 0.5, 0.5, 0.1969], ["Ag", "2h", 0.5, 0.5, 0.386], ["Sn", "1b", 0, 0, 0.5]], "relaxed_in": "r²SCAN", "starting_structure": "a calculated one from the Alexandria database"}, "values": {"unscreened_plasma_energy_of_free_electrons_eV": 6.45, "least_unscreened_plasma_energy_over_polarisations_eV": 4.96, "polarisation_of_plasmon_and_onset": "across c", "lowest_plasmon_eV": 9.08, "interband_onset_eV": null, "reflectance_percent": {"450 nm": 77, "550 nm": 78, "633 nm": 76, "650 nm": 75}, "permittivity_at_633_nm": {"ε1": -21, "ε2": 23}, "dip_in_reflectance": {"wavelength_nm": 670, "reflectance_percent": 74}, "interband_ε2": {"0.5 eV": 128, "0.75 eV": 64, "1 eV": 32, "1.25 eV": 26, "1.5 eV": 30, "2 eV": 21, "3 eV": 6.4, "5 eV": 2.4}, "plasmonic_quality_−ε1/ε2_at_633_nm": 0.9, "colour_CIELAB": {"L*": 91, "a*": -2, "b*": 0, "C*": 2}, "sunlight_absorbed_by_an_opaque_piece_percent": 21, "daylight_through_a_10_nm_film_percent": 19, "width_of_hyperbolic_range_eV": 0.0, "absorption_of_a_small_sphere_in_water_um2_per_um3": {"400 to 700 nm": 11, "700 to 1350 nm": 2.9}, "mean_interband_ε2_from_800_to_2500_nm": 50}, "ground_state": {"method": "r²SCAN", "program": "dft", "energy_above_hull_meV_per_atom": 38, "magnetic_order": "none"}, "notes_on_the_results": {"notes": ["The free electrons' plasma energy is 6.45 eV (7.1 across c and 5.0 along c). The plasmon is given for light polarised across c, where the crystal conducts best. With the transitions between bands, the lowest plasmon lies at 9.08 eV, where that polarisation's ε₁ rises through zero and ε₂, with the free electrons' part, is 1.2.", "For light polarised across c, the ε₂ of the transitions between bands is already over 1 at 0.3 eV, the lowest energy that is looked at, so no onset is given. A clear window, in which it stays under 1 just above the plasmon, is looked for only where the plasmon lies under 5 eV.", "At 633 nm, depending on the polarisation, it reflects 77% across c and 73% along c, a contrast of 4 points.", "The absorption of a small sphere of it in water has no strong, clear peak between 0.5 and 5 eV, but rises to 210 μm² per μm³ by 5 eV. The sphere's plasmon needs ε₁ near −3.5 and a small ε₂."]}, "run_times": {"this_property": ["r²SCAN single point with independent-particle optics (10 atoms, 324 k-points, 162-point k-mesh for the optics, 131 bands, k·p interpolation between the k-points): 85 s on 4 vCPUs (AMD EPYC)."]}}